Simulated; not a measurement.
{"material": "amorphous SiO₂/largely crystalline HfO₂ with an oxide layer of 75% P and 25% Ta", "family": "dipole layers between amorphous silica and largely crystalline hafnia", "design": {"dopant": "Ta", "codopant": "P", "share": 75}, "added_cations_1e14_per_cm2": {"P": 5.44, "Ta": 1.81}, "method": "Learned potentials made this structure. NEP89 quenched the two films, and PET-MAD relaxed them, and then, with every mass set to 25 u, melted the middle of the stack at 5000 K, held it at 3200 K for 4.5 ps, cooled it to 1400 K in 9 ps and then to 100 K, and relaxed it. r²SCAN at 500 eV (PAW, Γ point, dipole correction) then relaxed it for up to 12 steps, towards 0.12 eV/Å. Atoms tagged 0 stayed where the potentials put them, and those tagged 2 moved as one body. The undoped stacks' and crystalline oxides' values were calculated beforehand in the DFT code, with the same PAW files. A threshold shift is the vacuum step of a blank, which is the same stack with a layer of HfO₂, less this stack's. In trials with P alone, no chain of bonds joined the silica to the hafnia in 3 of 16 cells. The shift of such a cell is that of two separate faces with the oxide between them, and not of a bonded gate stack.", "check_against_measurements": "This method missed its check: for six elements, differences between mean shifts were 0.32 V off, where 0.25 was allowed and predicting no change gives 0.44. That supports a large change's direction, and not its size. The other quantities are unchecked.", "limits": "There is no silicon channel, gate metal or fixed charge, and the layer was put at the interface by hand. The potentials have no explicit long-range electrostatics. PET-MAD's energies favour large dipoles more than r²SCAN's do, so it probably exaggerates differences between layers. The slab's free faces can set its gap. The melt's height is fixed by an assumed volume for each oxide, which the added thickness mostly repeats.", "note": "This is one small glass. Its step scatters from glass to glass by 0.6 to 1.2 V, depending on the layer, so only the mean of many is a prediction. A state's shares are as the DFT code divides it among the atoms, and another division would give other shares.", "zero_of_the_shifts": "The blank only adds HfO₂ to HfO₂, which should shift nothing, yet its vacuum step lies 0.26 ± 0.05 V from that of the stack with no layer, for an unknown cause. So the zero of these shifts is unsure by about that much, and those from the blank were mostly more negative than the measured ones.", "r2SCAN": {"vacuum_step_hafnia_less_silica_eV": -0.583, "slab_gap_eV": 3.31, "highest_filled_state_shares": {"O": 0.96, "Si": 0.0, "Hf": 0.04, "Ta": 0.0, "P": 0.0}, "lowest_empty_state_shares": {"O": 0.33, "Si": 0.01, "Hf": 0.05, "Ta": 0.61, "P": 0.01}, "threshold_shift_V": -0.519, "largest_force_left_eV_per_angstrom": 0.567, "dopants": {"P": {"effective_coordination_number": 3.96, "oxygen_bond_angstrom": 1.538, "share_of_its_oxygens_on_Si": 0.04, "share_of_its_oxygens_on_Hf": 0.78}, "Ta": {"effective_coordination_number": 4.36, "oxygen_bond_angstrom": 1.91, "share_of_its_oxygens_on_Si": 0.22, "share_of_its_oxygens_on_Hf": 0.44}}, "Si_O_Si_bridges": 47, "oxygens_on_one_Si": 3, "O_O_bonds": 0}, "structure_from_the_learned_potentials": {"cell_angstrom": [10.5, 10.5, 30.0], "elements": "O Si O Si O O Si Si O Si O Si O O O O Si O O O O Si Si O O O Si O O O O O Si O O O O Si O O O O Si O O Si Si Si O O O Si O O Si O O O O O O Si Si O O O O O Si Si Si Si O O O O O Hf O Hf O Hf O O O O Hf O O O Hf O O O Hf Hf O O O O O Hf O O O Hf O O O O O Hf Hf Hf Hf Hf Hf O O Hf O O O O Hf Hf O Hf O O Hf O Hf O O O O Hf Hf Hf O O O O O O O O O O O O Ta O Ta P O O P O O O O O P O P O O O P P", "tags": "1100011110000011101010000110011010101000100101000000110010011111111111001212111211112212122112111112212212221221121221222122121222221111221212111111111111111111111111111111", "positions_angstrom": [[2.482, 10.007, 12.675], [6.881, 2.212, 11.092], [5.775, 4.204, 5.448], [0.482, 7.724, 6.091], [7.397, 4.171, 7.457], [2.787, 3.742, 9.887], [5.733, 10.219, 10.937], [2.46, 8.361, 12.402], [6.751, 3.475, 12.068], [7.151, 4.893, 6.011], [1.87, 5.605, 8.326], [2.647, 4.184, 8.336], [4.549, 8.046, 6.349], [10.038, 4.964, 7.322], [7.012, 2.622, 9.544], [7.036, 5.313, 10.325], [6.265, 6.59, 9.733], [0.224, 9.252, 5.546], [7.449, 7.716, 9.702], [6.677, 8.81, 7.462], [5.549, 1.301, 11.245], [1.114, 0.074, 5.999], [10.056, 5.0, 5.691], [2.691, 8.866, 8.252], [0.391, 0.531, 7.367], [1.136, 4.647, 11.819], [2.558, 3.87, 11.489], [0.072, 7.45, 7.666], [1.223, 1.496, 5.218], [10.207, 5.768, 9.86], [0.357, 1.038, 12.016], [8.544, 4.627, 5.187], [2.903, 9.352, 9.788], [0.797, 4.043, 5.211], [2.601, 2.3, 12.018], [3.434, 2.932, 5.502], [6.907, 10.174, 9.818], [5.918, 7.465, 6.98], [4.088, 4.281, 7.601], [10.306, 6.548, 5.209], [3.766, 7.46, 12.856], [8.363, 1.619, 7.552], [0.286, 5.98, 8.347], [9.815, 3.254, 10.748], [2.669, 10.062, 6.052], [7.238, 5.002, 11.912], [9.507, 0.617, 8.175], [7.537, 9.067, 8.807], [5.611, 6.534, 8.272], [2.092, 7.518, 6.039], [8.942, 9.605, 8.279], [4.738, 3.371, 6.405], [8.209, 1.407, 11.63], [9.918, 1.006, 9.651], [7.131, 2.637, 7.942], [1.788, 3.089, 7.464], [8.876, 5.192, 12.162], [5.706, 2.26, 7.175], [6.842, 6.506, 6.043], [6.118, 5.881, 12.754], [4.466, 9.519, 10.236], [9.707, 1.674, 11.07], [4.611, 6.231, 12.151], [4.96, 6.806, 10.674], [3.724, 4.845, 12.118], [2.266, 8.224, 10.788], [6.134, 9.631, 12.431], [2.229, 0.287, 10.211], [1.952, 0.804, 11.75], [10.144, 4.775, 11.151], [1.808, 2.898, 5.827], [3.081, 8.616, 6.687], [7.787, 6.11, 18.711], [1.997, 9.027, 24.809], [5.578, 5.711, 21.076], [5.498, 9.025, 24.805], [5.347, 0.349, 21.068], [9.954, 9.599, 19.719], [1.623, 2.097, 16.716], [3.748, 2.628, 24.371], [2.062, 5.23, 21.253], [3.936, 2.05, 20.693], [9.049, 5.03, 16.856], [1.061, 8.937, 18.445], [3.75, 4.097, 22.98], [7.25, 4.096, 22.99], [7.407, 6.77, 20.634], [2.006, 6.584, 24.754], [3.497, 9.184, 19.334], [0.247, 4.1, 22.993], [7.247, 2.623, 24.376], [1.388, 9.457, 20.737], [3.175, 4.863, 16.892], [8.997, 6.583, 24.761], [3.771, 5.691, 20.268], [0.237, 5.885, 20.488], [5.677, 2.975, 20.984], [10.461, 1.148, 19.065], [7.654, 3.874, 14.62], [2.001, 3.776, 24.801], [7.252, 1.371, 22.79], [7.079, 1.675, 20.796], [3.756, 6.625, 22.795], [0.24, 1.374, 22.795], [2.184, 7.182, 19.866], [5.5, 5.214, 23.278], [0.245, 9.346, 22.996], [7.25, 6.624, 22.799], [7.971, 10.157, 15.042], [3.746, 9.345, 22.989], [8.996, 3.774, 24.809], [9.526, 9.185, 15.982], [9.487, 4.247, 15.128], [3.749, 7.876, 24.382], [3.227, 2.813, 17.685], [0.247, 7.879, 24.389], [8.998, 5.215, 23.285], [8.925, 5.403, 21.224], [5.499, 1.331, 24.741], [7.248, 7.876, 24.385], [3.746, 1.37, 22.79], [8.825, 7.502, 16.888], [7.25, 9.343, 22.991], [5.499, 6.581, 24.755], [8.633, 1.523, 18.147], [0.246, 2.627, 24.379], [4.429, 2.6, 16.193], [5.499, 10.459, 23.272], [0.25, 6.626, 22.804], [8.996, 9.026, 24.813], [1.996, 10.462, 23.278], [5.495, 3.773, 24.802], [5.434, 9.791, 19.257], [8.496, 2.654, 19.804], [9.052, 10.009, 17.823], [6.968, 0.639, 19.021], [1.996, 1.335, 24.746], [8.996, 10.463, 23.279], [0.091, 2.268, 20.694], [2.001, 5.216, 23.279], [3.571, 3.838, 19.473], [8.994, 1.332, 24.752], [9.21, 7.899, 20.402], [6.348, 8.379, 20.164], [4.636, 6.191, 18.404], [1.183, 7.615, 13.096], [0.002, 5.86, 14.437], [6.374, 8.111, 15.085], [0.318, 4.017, 19.902], [9.644, 2.436, 16.525], [0.417, 2.81, 14.598], [10.316, 6.314, 18.527], [6.306, 10.088, 14.279], [9.402, 8.132, 14.084], [6.181, 3.059, 15.647], [0.211, 7.384, 14.306], [0.225, 0.377, 15.524], [9.036, 0.313, 21.133], [8.989, 6.272, 17.78], [6.051, 1.437, 14.474], [5.584, 8.797, 17.422], [0.773, 8.033, 15.573], [1.985, 1.898, 20.902], [7.108, 2.453, 17.03], [5.202, 8.364, 16.032], [5.624, 4.97, 16.329], [2.082, 8.707, 19.564], [4.589, 9.604, 15.285], [4.045, 1.342, 18.8], [4.257, 7.089, 16.103], [0.42, 1.847, 15.812], [4.431, 5.707, 16.977]]}, "structure_after_r2SCAN": {"cell_angstrom": [10.5, 10.5, 30.0], "elements": "O Si O Si O O Si Si O Si O Si O O O O Si O O O O Si Si O O O Si O O O O O Si O O O O Si O O O O Si O O Si Si Si O O O Si O O Si O O O O O O Si Si O O O O O Si Si Si Si O O O O O Hf O Hf O Hf O O O O Hf O O O Hf O O O Hf Hf O O O O O Hf O O O Hf O O O O O Hf Hf Hf Hf Hf Hf O O Hf O O O O Hf Hf O Hf O O Hf O Hf O O O O Hf Hf Hf O O O O O O O O O O O O Ta O Ta P O O P O O O O O P O P O O O P P", "tags": "1100011110000011101010000110011010101000100101000000110010011111111111001212111211112212122112111112212212221221121221222122121222221111221212111111111111111111111111111111", "positions_angstrom": [[2.472, 10.161, 12.606], [6.781, 2.307, 11.058], [5.775, 4.204, 5.448], [0.482, 7.724, 6.091], [7.397, 4.171, 7.457], [2.791, 3.773, 9.885], [5.727, 10.284, 10.809], [2.431, 8.534, 12.325], [6.445, 3.549, 11.989], [7.151, 4.893, 6.011], [1.87, 5.605, 8.326], [2.647, 4.184, 8.336], [4.549, 8.046, 6.349], [10.038, 4.964, 7.322], [7.006, 2.702, 9.527], [7.055, 5.438, 10.565], [6.254, 6.588, 9.778], [0.224, 9.252, 5.546], [7.411, 7.75, 9.72], [6.677, 8.81, 7.462], [5.477, 1.349, 11.121], [1.114, 0.074, 5.999], [10.056, 5.0, 5.691], [2.691, 8.866, 8.252], [0.391, 0.531, 7.367], [1.082, 4.714, 11.76], [2.514, 3.966, 11.474], [0.072, 7.45, 7.666], [1.223, 1.496, 5.218], [10.149, 5.823, 9.842], [0.331, 1.166, 11.966], [8.544, 4.627, 5.187], [2.887, 9.461, 9.738], [0.797, 4.043, 5.211], [2.579, 2.411, 12.022], [3.434, 2.932, 5.502], [6.911, 10.256, 9.713], [5.918, 7.465, 6.98], [4.088, 4.281, 7.601], [10.306, 6.548, 5.209], [3.705, 7.624, 12.791], [8.363, 1.619, 7.552], [0.286, 5.98, 8.347], [9.753, 3.325, 10.654], [2.669, 10.062, 6.052], [7.127, 5.019, 12.212], [9.507, 0.617, 8.175], [7.537, 9.067, 8.807], [5.611, 6.534, 8.272], [2.092, 7.518, 6.039], [8.942, 9.605, 8.279], [4.738, 3.371, 6.405], [8.137, 1.572, 11.652], [9.847, 1.017, 9.664], [7.131, 2.637, 7.942], [1.788, 3.089, 7.464], [8.891, 5.161, 12.274], [5.706, 2.26, 7.175], [6.842, 6.506, 6.043], [5.946, 6.028, 12.817], [4.459, 9.58, 10.134], [9.64, 1.761, 11.045], [4.514, 6.36, 12.117], [4.889, 6.849, 10.623], [3.623, 4.975, 12.124], [2.227, 8.359, 10.728], [6.209, 9.696, 12.259], [2.232, 0.416, 10.149], [1.928, 0.937, 11.689], [10.084, 4.823, 11.127], [1.808, 2.898, 5.827], [3.081, 8.616, 6.687], [7.27, 6.737, 18.266], [1.497, 9.983, 24.404], [5.012, 6.434, 20.661], [4.998, 9.981, 24.4], [4.827, 1.123, 20.663], [9.498, 10.196, 19.337], [1.261, 2.775, 16.372], [3.248, 3.584, 23.966], [1.64, 6.269, 20.79], [3.377, 2.694, 20.277], [8.544, 5.548, 16.432], [0.491, 9.554, 17.725], [3.25, 5.053, 22.575], [6.75, 5.052, 22.584], [6.796, 7.505, 20.182], [1.506, 7.54, 24.348], [2.846, 9.973, 18.71], [-0.253, 5.056, 22.587], [6.747, 3.579, 23.97], [0.779, 9.342, 20.072], [2.91, 5.372, 16.341], [8.497, 7.539, 24.355], [3.317, 6.282, 19.659], [-0.274, 6.432, 20.119], [5.13, 3.695, 20.389], [10.037, 1.706, 18.599], [7.343, 4.469, 14.001], [1.501, 4.732, 24.396], [6.752, 2.327, 22.384], [6.562, 2.438, 20.327], [3.256, 7.582, 22.39], [-0.26, 2.33, 22.389], [2.027, 7.636, 18.631], [5.0, 6.171, 22.872], [-0.255, 10.302, 22.59], [6.75, 7.58, 22.393], [7.936, 10.578, 14.821], [3.246, 10.301, 22.583], [8.496, 4.731, 24.404], [9.55, 9.658, 15.862], [9.178, 4.763, 14.716], [3.249, 8.833, 23.976], [2.919, 3.403, 17.187], [-0.253, 8.835, 23.983], [8.498, 6.172, 22.88], [8.389, 6.204, 20.811], [4.999, 2.288, 24.336], [6.748, 8.832, 23.98], [3.246, 2.327, 22.384], [8.549, 8.028, 16.519], [6.75, 10.299, 22.585], [4.999, 7.537, 24.349], [8.175, 2.065, 17.707], [-0.254, 3.584, 23.974], [4.135, 3.046, 15.682], [4.999, 11.415, 22.867], [-0.25, 7.582, 22.398], [8.496, 9.983, 24.408], [1.496, 11.419, 22.872], [4.995, 4.73, 24.396], [4.833, 10.5, 18.859], [8.066, 3.265, 19.311], [8.593, 10.57, 17.466], [6.461, 1.283, 18.599], [1.496, 2.292, 24.34], [8.496, 11.419, 22.873], [-0.359, 2.72, 20.291], [1.501, 6.172, 22.874], [2.891, 4.388, 19.044], [8.494, 2.289, 24.347], [8.41, 8.727, 19.911], [5.587, 9.042, 19.826], [4.512, 6.451, 17.889], [1.117, 7.83, 12.955], [-0.145, 6.304, 14.37], [6.258, 8.58, 15.014], [-0.056, 4.546, 19.762], [9.295, 2.955, 16.093], [0.106, 3.312, 14.191], [9.806, 6.768, 18.198], [6.317, 10.411, 14.032], [9.41, 8.641, 13.916], [5.836, 3.476, 15.06], [0.149, 7.804, 14.173], [0.067, 0.916, 15.224], [8.639, 1.069, 20.71], [8.506, 6.78, 17.379], [5.948, 1.787, 14.103], [5.104, 9.368, 17.147], [0.784, 8.434, 15.399], [1.489, 1.974, 20.588], [6.788, 3.104, 16.511], [4.937, 8.881, 15.735], [5.311, 5.439, 15.642], [1.592, 9.119, 18.745], [4.43, 10.046, 14.842], [3.642, 1.974, 18.378], [4.002, 7.599, 15.707], [0.11, 2.399, 15.436], [4.207, 6.16, 16.432]]}, "run_times": ["melt and quench of 2 cells with the learned potential PET-MAD, 64 runs (172 atoms): 2,113 to 5,304 s each on 4 vCPUs (AMD EPYC, Intel Xeon).", "r²SCAN relaxation, 128 runs (172 atoms): 117 to 1,075 s each on 16 vCPUs (AMD EPYC, Intel Xeon).", "HSE06 single point, 4 runs (172 atoms): 440 to 732 s each on 16 vCPUs (AMD EPYC, Intel Xeon)."]}